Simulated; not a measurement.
{"formula": "BaMn2Si2O7", "space_group": "C2/c", "property": "refractive index and optical absorption", "method": {"name": "r²SCAN+U by independent particles, moved to HSE06's gap, without excitons, local fields, phonons or spin–orbit coupling", "program": "dft", "known_error": "We have no test on magnets, and in our tests on 54 other crystals with direct gaps over 1.2 eV, it missed the refractive index measured below the gap by 3% on average."}, "notes": ["In a magnet one shift for all transitions is crude, and those within an ion's own shell, which colour many such crystals, are missing.", "The onsets share the error of HSE06's gap. We have no test on such salts of divalent manganese, and in our tests on ten ionic halides without moments, to which it gave 4 to 6 eV, HSE06 was 1.1 to 2.6 eV narrower than the measured band gap.", "The remaining notes are on the crystal's structure and ground state.", "In our tests on oxides of divalent Mn or Ni, the gap in r²SCAN with a U was mostly too narrow, by up to 1.8 eV.", "r²SCAN+U can choose the wrong magnetic order, or give one to a crystal that really has none."], "values": {"refractive_index_at_long_wavelengths": 1.71, "electronic_permittivity": 2.93, "refractive_index_at_589_nm": 1.73, "refractive_index_at_589_nm_by_polarisation": {"at 5° from a": 1.72, "along b": 1.73, "nearly perpendicular to the ab plane": 1.74}, "birefringence_at_long_wavelengths": 0.024, "birefringence_at_589_nm": 0.026, "abbe_number": 52, "onset_of_direct_absorption_at_1_per_μm_eV": 5.18, "onset_above_band_gap_eV": 1.06, "onset_of_direct_absorption_at_10_per_μm_eV": 6.51, "direct_absorption_at_589_nm_per_μm": 0, "efficiency_of_an_ideal_solar_cell_0.5_μm_thick_by_direct_absorption_percent": 0.0}, "structure": {"cell": {"a": 7.306, "b": 12.991, "c": 14.007, "beta": 90.17}, "sites": [["Ba", "8f", 0.1972, 0.0168, 0.1212], ["Mn", "4e", 0, 0.2295, 0.25], ["Mn", "4e", 0, 0.7697, 0.25], ["Mn", "8f", 0.0328, 0.2334, 0.5094], ["Si", "8f", 0.1732, 0.3986, 0.6199], ["Si", "8f", 0.214, 0.3781, 0.1349], ["O", "8f", 0.0085, 0.3263, 0.8655], ["O", "8f", 0.0853, 0.2778, 0.1149], ["O", "8f", 0.087, 0.4831, 0.1207], ["O", "8f", 0.117, 0.1091, 0.9386], ["O", "8f", 0.1731, 0.1115, 0.2982], ["O", "8f", 0.2226, 0.1334, 0.7541], ["O", "8f", 0.2477, 0.3663, 0.5149]], "relaxed_in": "r²SCAN+U (U = 1.7 eV on Mn)", "starting_structure": "a calculated one from the Materials Project"}, "ground_state": {"method": "r²SCAN+U", "program": "dft", "energy_above_hull_meV_per_atom": 0, "magnetic_order": "ferrimagnetic"}, "notes_on_the_results": {"notes": ["Every transition is moved up by 0.97 eV, which makes the least direct gap 4.18 eV, as in HSE06. The band gap in HSE06 is 4.11 eV, and without a phonon or the flip of a spin nothing is absorbed between the two.", "The transition across r²SCAN+U's least direct gap, at Γ, is forbidden or nearly so: its Kane energy 2|p|²/m is under 0.01 eV. The first transition at that point whose mean Kane energy is 1 eV or more lies 2.61 eV higher.", "Direct absorption that is under 1 per μm, but can still matter in a thick piece, begins at the least direct gap of 4.18 eV.", "Some polarisation reaches 1 per μm at 4.95 eV, and at 5.45 eV all of them do, a spread of 0.50 eV. The first polarisation lies at 15° from a and the last at 33° from c, 73° apart.", "Up to 11 eV, the mean ε₂, smoothed, has a peak of 3.0 at 9.5 eV."]}, "run_times": {"this_property": ["HSE06 single point with band energies (48 atoms, 12 k-points, bands at 3 k-points, spin-polarised): 1.9 min on 32 vCPUs (AMD EPYC).", "r²SCAN+U single point with independent-particle optics, 2 runs (48 atoms, 60 k-points, spin-polarised): 2.1 min (1 k-point for the optics, 135 empty bands) and 57 min (202 empty bands) on 16 vCPUs (AMD EPYC).", "Together these used 17 vCPU-hours."]}}